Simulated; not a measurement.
{"formula": "Zn3BeO4", "space_group": "I-42m", "property": "dielectric response", "method": {"name": "r²SCAN perturbation theory, at 0 K", "program": "dft", "known_error": "In our tests against measurements, in r²SCAN, electronic permittivities of main-group and closed-shell compounds were typically 4% too high (65 crystals), and static ones under 20 were 4% off (85, mostly measured at room temperature)."}, "notes": ["The indices and the reflectance, at normal incidence, hold well below the gap and above the vibrations, and the polarisability is by Clausius and Mossotti's relation. A single permittivity is a mean over directions, and the single index and the reflectance follow from the mean electronic permittivity. The principal indices are listed lowest first, and the birefringence is their spread.", "Tensors have x along a and y in the plane of a and b, and a Born tensor is that of the atom at its site's listed position, with a row for each direction of the field. An element's sites are numbered in the structure's order.", "The listed frequencies are harmonic, at Γ and transverse, with each degenerate set given once. Stability away from Γ wasn't calculated.", "The static permittivity is for a cell that keeps its shape, so it leaves out any part from a piezoelectric strain.", "The remaining notes are on the crystal's structure and ground state.", "The gap of an oxide of Zn, Cd, In or tetravalent Sn in r²SCAN is often half the real one."], "caution": "The crystal's structure or ground state is in some doubt; see the notes after the results.", "structure": {"cell": {"a": 4.375, "c": 8.617}, "sites": [["Zn", "2a", 0, 0, 0], ["Zn", "4d", 0, 0.5, 0.25], ["Be", "2b", 0, 0, 0.5], ["O", "8i", 0.2196, 0.2196, 0.3884]], "relaxed_in": "r²SCAN", "starting_structure": "a calculated one from the Materials Project"}, "values": {"static_permittivity": 8.7, "electronic_permittivity": 3.89, "ionic_permittivity": 4.81, "refractive_index": 1.97, "principal_refractive_indices": [1.972, 1.973, 1.973], "birefringence": 0.001, "reflectance_below_the_gap": 0.107, "electronic_polarisability_Å3_per_formula_unit": 9.66, "static_permittivity_tensor": [[8.68, 0, 0], [0, 8.68, 0], [0, 0, 8.74]], "electronic_permittivity_tensor": [[3.89, 0, 0], [0, 3.89, 0], [0, 0, 3.89]], "born_charges_e": [{"site": "Zn1", "mean": 2.09, "tensor": [[2.14, 0, 0], [0, 2.14, 0], [0, 0, 1.98]]}, {"site": "Zn2", "mean": 2.04, "tensor": [[2.02, -0.12, 0], [0.12, 2.02, 0], [0, 0, 2.08]]}, {"site": "Be", "mean": 1.92, "tensor": [[1.93, 0, 0], [0, 1.93, 0], [0, 0, 1.9]]}, {"site": "O", "mean": -2.02, "tensor": [[-2.03, -0.05, 0.09], [-0.05, -2.03, 0.09], [0.05, 0.05, -2.01]]}], "infrared_active_frequencies_cm-1": [145, 189, 204, 357, 371, 465, 519, 528, 658, 673], "permittivity_that_each_adds": [0.02, 0.2, 0.12, 2.14, 1.04, 0.01, 0.01, 0.1, 0.8, 0.37], "other_optical_frequencies_cm-1": [163, 530, 540, 564, 612], "highest_polar_longitudinal_frequency_cm-1": 789}, "ground_state": {"method": "r²SCAN", "program": "dft", "energy_above_hull_meV_per_atom": 39, "magnetic_order": "none"}, "notes_on_the_results": {"notes": ["Of the 4.81 that the ions add to the mean permittivity, 2.14 comes from the vibration at 357 cm⁻¹ (kinetic energy 61% O and 31% Zn), 1.04 from that at 371 cm⁻¹ (60% O and 35% Zn) and 0.80 from that at 658 cm⁻¹ (86% Be and 14% O). The lowest vibration that adds 0.1 or more is at 189 cm⁻¹ (88% Zn), and adds 0.20. The polar vibrations' mean frequency, weighted by what each adds and taken over inverse squares, is 365 cm⁻¹.", "The lowest optical vibration's kinetic energy is 89% Zn and 11% O, and the highest one's 86% Be and 14% O.", "The remaining notes are on the crystal's structure and ground state.", "Another structure of this formula, one from Alexandria in space group Pmn2_1, lies 16 meV per atom below the crystal."]}, "run_times": {"this_property": ["r²SCAN DFPT Γ-point phonons, permittivity and Born charges with their ground state (8 atoms, 200 k-points, further k-points of its own for the field's response): 33 s on 4 vCPUs (AMD EPYC 9R45)."]}}